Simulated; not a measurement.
{"series": "The residual resistivity of Al (fcc) with Cu on sites of Al", "what_changes": "their number", "about": "These values are gathered from the members' own records, and the series may have further members that aren't given here. A pair of members is compared in the methods that have both. The methods disagree on it if two put it in opposite orders, each by more than any stated margin, and it's otherwise too close to tell if one is within that margin. Signs are counted likewise. A percentage is null where the mean size is within the margin. Agreement between methods doesn't show that they're right.", "quantities": [{"quantity": "the residual resistivity, in µΩ·cm", "methods_and_checks": ["The Kubo–Greenwood formula on plane-wave DFT in VASP, with our own extrapolation from an added scattering rate η to none, in three random supercells of about 200 sites, with their atoms at rest after relaxations by a learned potential and then PBEsol. The cells' scatter leaves a value unsure by several per cent or more, in all the methods alike, so close members' order is unsure. We didn't calculate whether a crystal would hold so much disorder. We compared about 680 of our results with about 3 defects for each 100 sites, in PBEsol, with the dilute limit by another method and program, which they needn't match exactly. In hosts with ample carriers, about 530 defects with no spin gave a median of 0.99 times that limit, with four fifths between 0.78 and 1.22 times, and all between 0.3 and 2.5. Another 70 weak scatterers, whose limit is under 5 µΩ·cm, gave 0.8 to 2.3 times, and 34 that were run with spin 0.2 to 1.9. In semimetals and other hosts with few carriers, 46 gave 0.1 to 3.3 times. That leaves out the cases that we call unresolved and ten whose guests lay in another place, and no larger amount was compared. The functionals share these errors, so their spread is no bound on them. This method narrowly passed its lab check on crystals. r²SCAN (or PBEsol, for three with moments) was off by a factor of 1.32 on average, where our limit for passing is 1.35, against the measured residual resistivities of 21 crystals with 2 to 26% of vacancies or solutes. It gave 0.6 to 1.3 times the measured value, but 3.5 times for one nitride whose perfect crystal is unstable. It put in the right order all ten pairs that differ only in amount, and whose measured values differ by over 20%. None had interstitials or exchanged atoms, and none was of NiAl, TiN, Ru, Mo, Rh or Ir."], "members": [{"member": "5.8 for each 100 of all its sites", "r²SCAN": 3.6, "PBEsol": 3.5, "LDA": 3.4}, {"member": "12.0 for each 100 of all its sites", "r²SCAN": 7.3, "PBEsol": 6.6, "LDA": 6.3}, {"member": "25.0 for each 100 of all its sites", "r²SCAN": 15.6, "PBEsol": 14.1, "LDA": 13.5}], "agreement": {"margin": 2.0, "all methods": {"on_each_member's_sign": {"agree": 3, "disagree": 0}, "on_each_pair's_order": {"agree": 3, "disagree": 0}}, "PBEsol against r²SCAN": {"on_each_member's_sign": {"agree": 3, "disagree": 0}, "on_each_pair's_order": {"agree": 3, "disagree": 0}, "mean_difference": -0.767, "mean_absolute_difference_as_percent_of_the_mean_size": 8.7, "mean_absolute_difference_in_changes_between_members_as_percent_of_their_mean_size": 11.7}, "LDA against r²SCAN": {"on_each_member's_sign": {"agree": 3, "disagree": 0}, "on_each_pair's_order": {"agree": 3, "disagree": 0}, "mean_difference": -1.1, "mean_absolute_difference_as_percent_of_the_mean_size": 12.5, "mean_absolute_difference_in_changes_between_members_as_percent_of_their_mean_size": 15.8}}}]}